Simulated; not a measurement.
{"formula": "TiV2Ru", "space_group": "Immm", "property": "Mössbauer parameters", "of": {"nucleus": "99Ru"}, "method": {"name": "r²SCAN", "program": "dft", "known_error": "In our tests its isomer shifts missed 11 measured ones by 0.06 mm/s on average, of a range of 1.9."}, "notes": ["The parameters are for atoms at rest. Velocities are for the γ ray of 89.4 keV. The coupling is eQVzz, for the excited level's tabulated quadrupole moment Q of +231 mb (Stone, IAEA, INDC(NDS)-0833, 2021).", "The isomer shift is against Ru metal, from the density at the nucleus by a straight line that is fitted to the measured shifts of 11 sites. Four of those are complex ions, which we calculated in salts of our own choice. We haven't compared this nucleus's calculated couplings with measured ones."], "values": {"sites": {"Ru": {"isomer_shift_mm_per_s": 0.18, "quadrupole_coupling_mm_per_s": -0.46, "Vzz_1e21_V_per_m2": -5.91, "asymmetry": 0.08, "Vzz_axis": "along c"}}}, "structure": {"cell": {"a": 3.01, "b": 4.148, "c": 8.911}, "sites": [["Ti", "2a", 0, 0, 0], ["V", "4j", 0.5, 0, 0.2582], ["Ru", "2c", 0.5, 0.5, 0]], "relaxed_in": "r²SCAN", "starting_structure": "a calculated one from the Alexandria database"}, "ground_state": {"method": "r²SCAN", "program": "dft", "energy_above_hull_meV_per_atom": 17, "magnetic_order": "none"}, "notes_on_the_results": {"notes": ["By Löwdin's projections, Ru's d orbitals hold 7.41 electrons, and dxy + dx²−y² − (dxz + dyz)/2 − dz² is +0.03, with z along the axis of Vzz. These counts move charge from anions to cations, so they compare only between sites with like neighbours, and to about 0.03 electron. A positive imbalance makes Vzz more positive, but uneven p orbitals, which aren't counted, often outweigh it."]}, "run_times": {"this_property": ["r²SCAN single point with electric field gradients, 2 runs (4 atoms): 14 s (8,192 k-points) and 28 s (19,773 k-points) on 16 vCPUs (AMD EPYC).", "r²SCAN single point (4 atoms, 3,888 k-points): 30 s on 4 vCPUs (AMD EPYC).", "Together these used 13 vCPU-minutes."]}}